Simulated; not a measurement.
{"formula": "KCuSbBr6", "space_group": "C2", "property": "magnetic ground state among collinear orders", "method": {"name": "r²SCAN+U+rVV10 (U = 3 eV on Cu)", "program": "dft", "known_error": "It can choose the wrong order, or give one to a crystal that really has none, and on three antiferromagnets of divalent Cu in our tests, r²SCAN with a U made the strongest coupling 1.3 to 1.9 times the measured one. Its competing phases and elements may have used any of our builds. Put on one zero, their energies agreed within 0.13 meV per atom in nine of ten, but about one magnetic run in fifty ended in another state."}, "notes": ["The moments are spins alone, and a site's is that within a sphere whose radius is about 0.4 of its atom's shortest bond.", "A label such as Br1 counts that element's sites, in the structure's order.", "The values with spin–orbit coupling rest on a further run, with no atom moved and the spins started along c. All the others leave it out.", "In our tests on five chlorides and bromides, the gap in r²SCAN with a U was up to 1.5 eV too narrow."], "caution": "Some of these results are doubtful; see the notes after them.", "structure": {"cell": {"a": 7.308, "b": 11.778, "c": 6.869, "beta": 95.51}, "sites": [["K", "2a", 0, 0, 0], ["Cu", "2b", 0, 0.3169, 0.5], ["Sb", "2b", 0, 0.6598, 0.5], ["Br", "4c", 0.1186, 0.4603, 0.7355], ["Br", "4c", 0.1835, 0.8016, 0.7536], ["Br", "4c", 0.1754, 0.1702, 0.6957]], "relaxed_in": "r²SCAN+U+rVV10 (U = 3 eV on Cu)", "starting_structure": "a calculated one from the Alexandria database"}, "values": {"magnetic_order": "antiferromagnetic", "kind_of_order_is_decided_in_this_method": false, "net_moment_μB_per_formula_unit": 0.0, "site_moments_μB": {"Cu": [0.5, -0.5], "Br1": [0.08, -0.08], "Br3": [0.08, -0.08]}, "with_spin_orbit": {"sizes_of_spin_moments_μB": {"Cu": 0.5}}, "without_it_on_the_same_k_points": {"sizes_of_spin_moments_μB": {"Cu": 0.5}}, "list_of_orders": [{"order": "the ground state's order (spins opposed in none of the Cu–Cu pairs at 6.87 Å and all at 6.93 Å)", "energy_meV_per_magnetic_atom": -0.8}, {"order": "spins opposed in none of the Cu–Cu pairs at 6.87 Å and half at 6.93 Å", "energy_meV_per_magnetic_atom": -0.6}, {"order": "spins opposed in all of the Cu–Cu pairs at 6.87 Å and none at 6.93 Å", "energy_meV_per_magnetic_atom": -0.5}, {"order": "spins opposed in all of the Cu–Cu pairs at 6.87 Å and all at 6.93 Å", "energy_meV_per_magnetic_atom": -0.5}, {"order": "parallel spins", "energy_meV_per_magnetic_atom": 0}]}, "ground_state": {"method": "r²SCAN+U+rVV10", "program": "dft", "energy_above_hull_meV_per_atom": 61}, "notes_on_the_results": {"notes": ["By their coarse meshes of k-points, the list's energies can be several meV off.", "The lowest orders that were compared lie within 1 meV per magnetic atom of each other, so in this method the crystal would order only below about 10 K, if at all, unless other pairs of spins couple more strongly.", "The magnetic order is undecided, since the lowest states are too close to rank with confidence. One of them has a net moment of 1.0 μB per formula unit, and the values are for another. Spins are parallel out to 6.87 Å, and opposed in all of the Cu–Cu pairs at 6.93 Å and in none at 7.31 Å. The spins form alternating (010) layers, 5.9 Å apart. With its spins parallel, the net moment is 1.00 μB per formula unit, which counts the spin outside the spheres too.", "This is the lowest state found from seven collinear starts. The list's distances and energies, per Cu, are from rougher runs with fewer k-points, on the structure relaxed from parallel spins. With the full k-points, and relaxed only where that promised a gain, this state lies 0.8 meV per Cu below parallel spins. Relaxing this order promised next to no gain, so its structure is the one to which the parallel start relaxed. The gap depends on the order: in r²SCAN+U+rVV10 and on the same k-points, another state, with a net moment of 1.0 μB per formula unit, has a gap that is 0.12 eV narrower. The list leaves out further states, from −0.4 up.", "The electrons with a U may settle in several states, and this is the lowest that a search found in this cell."]}}